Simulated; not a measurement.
{"formula": "Sr2In2O5", "space_group": "C2/m", "property": "relaxed structure and formation energy", "method": {"name": "r²SCAN", "program": "dft", "known_error": "On oxides and halides in our tests, it missed measured formation enthalpies by 0.07 eV per atom and volumes by 1% on average. Its competing phases and elements may have used any of our builds. Put on one zero, their energies agreed within 0.13 meV per atom in nine of ten, but about one magnetic run in fifty ended in another state."}, "notes": ["A learned potential took the relaxation's first steps, and DFT finished it. No distortion of lower symmetry was looked for, except any that an order of spins or orbitals brings, so the crystal may be unstable against one.", "The hull is built from a list of measured and predicted phases of these elements, in the same method. Most of those were relaxed by a learned potential and then loosely by DFT, which in a few left the potential's cell as it was.", "A label such as O1 counts that element's sites, in the structure's order.", "The formation energy is relative to fcc Sr (ferromagnetic in r²SCAN, unlike the real metal; the moments lower that metal by about 8 meV per Sr atom), tetragonal In and O₂ molecules.", "The gap of an oxide of Zn, Cd, In or tetravalent Sn in r²SCAN is often half the real one."], "values": {"formation_energy_eV_per_atom": -2.318, "energy_above_hull_meV_per_atom": 87, "cohesive_energy_eV_per_atom": 4.83, "band_gap_eV": 2.22, "gap_is_direct": false, "least_direct_gap_eV": 2.51, "density_g_per_cm3": 6.04, "volume_Å3_per_atom": 14.8, "magnetic_order": "none", "dimensions_of_bonding": 3, "is_polar": false, "nearest_neighbours_Å": {"In–O": 2.13, "Sr–O": 2.45}, "neighbours": {"Sr": "7 O at 2.45 to 2.70 Å", "In": "6 O at 2.13 to 2.32 Å", "O1": "2 In at 2.28 Å (180° apart) and 4 Sr at 2.60 Å", "O2": "2 In at 2.13 and 2.32 Å and 3 Sr (1 at 2.45 and 2 at 2.56 Å)", "O3": "3 In (2 at 2.15 and 1 at 2.32 Å) and 2 Sr at 2.58 and 2.70 Å"}, "shortest_distances_of_other_pairs_Å": {"Sr–Sr": 3.17, "Sr–In": 3.22, "In–In": 3.44}, "lowest_mixture_of_other_formulas": [{"formula": "SrIn2O4", "space_group": "Pnma", "share_of_atoms": 0.778, "formation_energy_eV_per_atom": -2.242, "structure_is_from": "the Materials Project"}, {"formula": "SrO", "space_group": "Fm-3m", "share_of_atoms": 0.222, "formation_energy_eV_per_atom": -2.976, "structure_is_from": "the Materials Project"}], "energy_above_that_mixture_meV_per_atom": 87}, "measured": ["Measured on Sr2In2O5 (Ima2): volume 15.46 Å³/atom (diffraction)."], "structure": {"cell": {"a": 11.621, "b": 4.124, "c": 6.694, "beta": 123.84}, "sites": [["Sr", "4i", 0.3756, 0, 0.7252], ["In", "4i", 0.1117, 0, 0.8079], ["O", "2a", 0, 0, 0], ["O", "4i", 0.122, 0, 0.4998], ["O", "4i", 0.3497, 0, 0.0836]], "relaxed_in": "r²SCAN", "before_relaxation": {"source": "a calculated one from the Alexandria database", "space_group": "C2/m", "cell": {"a": 11.79, "b": 4.155, "c": 6.792, "beta": 123.8}, "sites": [["Sr", "4i", 0.3754, 0, 0.7264], ["In", "4i", 0.1116, 0, 0.8063], ["O", "2a", 0, 0, 0], ["O", "4i", 0.1227, 0, 0.4997], ["O", "4i", 0.3498, 0, 0.081]]}}, "notes_on_the_results": {"notes": ["Through its 7 O, Sr shares faces with 1 Sr and 2 In, edges with 4 Sr and 3 In, and corners with 2 Sr and 4 In. Through its 6 O, In shares faces with 2 Sr, edges with 3 Sr and 3 In, and corners with 4 Sr and 3 In (In–O–In 147 to 180°).", "Another structure of this formula, a measured one (COD 2002271) in space group Ima2, lies 41 meV per atom below the crystal. That structure has a formation energy of −2.358 eV per atom and 15.6 Å³ per atom, and is listed with 18 atoms in its primitive cell. On its own mesh of k-points, that structure's gap is 1.5 eV in r²SCAN.", "No moments survive from a start with parallel spins.", "The band gap is indirect, from the zone-boundary point k = (0.5, 0.5, −0.5) to Γ. The least direct gap lies at Γ. Here k is in the reciprocal axes of the conventional cell."]}, "run_times": {"relaxation_and_ground_state": ["The learned potential PET-MAD, first guess at the structure, which DFT may not use (9 atoms): 10 s on 4 vCPUs (AMD EPYC).", "r²SCAN single point, 2 runs (9 atoms): 10 s (72 k-points, spin-polarised) and 11 s (288 k-points) on 4 vCPUs (AMD EPYC).", "r²SCAN relaxation (9 atoms, 72 k-points, 5 steps): 10 s on 4 vCPUs (AMD EPYC).", "r²SCAN single point with band energies, 2 runs (9 atoms, 72 k-points): 8 s (bands at 28 k-points) and 12 s (bands at 106 k-points) on 4 vCPUs (AMD EPYC).", "Together these used 4.1 vCPU-minutes."]}}